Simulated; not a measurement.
{"material": "Au(111) on Hf-ended SrHfO₃(010) (orthorhombic perovskite structure)", "family": "metal films on oxides and halides", "design": {"metal": "Au(111)", "substrate": "SrHfO3(010):Hf"}, "interface": "Au(111) on Hf-ended SrHfO₃(010) (orthorhombic perovskite structure)", "metal_structure": "fcc", "model": "A clean film on a clean face, at 0 K. It is strained to a common cell with at least six of its atoms to a layer, and never to a smaller one or a multiple of that, even where the two lattices match, so it usually meets the face at many different sites. The work of adhesion is the work to part them, or twice the metal's surface energy if that is less. The contact angle follows from it by the Young–Dupré equation.", "method": "r²SCAN+rVV10 with PAW at 450 eV, in the DFT code. The learned potential PET-MAD searched for the face's reconstruction and the film's placing, and DFT relaxed the lowest that it found, with the ceramic's lower half held and the film's outer layers rigid. There is no dipole correction. Each material's crystal and surface energy, and an insulator's band edges, were calculated once beforehand, and aren't among this design's timed runs.", "check_against_measurements": {"summary": "The work of adhesion was compared with published wetting, mostly read at second hand (Harding 1970, Ogino 1973, Li 1992, Gladkikh 2015, and others). Nearly all is of liquid drops, whose works were divided by 0.78, the median ratio of the liquids' measured tensions to the calculated surface energies. On 46 pairs, changes were 0.73 J/m² off, against 0.84 for predicting none, but changes of substrate alone were no better than predicting none, and Fe, Co and Ni on silica came out about 1 J/m² too low. So the least change is supported only for a change of metal. A single contact angle, fitted to all pairs, does better, at 0.60. Pairs that reacted in the laboratory were left out, though some are allowed here, such as Ti on MgO. The angle was not scored, and the height and the barrier are unchecked. Three pairs that were found later, on Y₂O₃ and BaTiO₃, were missed by 0.4 to 0.6 J/m², and leave those figures nearly as they are. Only 16 of the listed crystals were compared, so the rest are unchecked, as are films of Sb, Bi and compounds.", "properties": {"work of adhesion": {"bar": "missed, with an error in a change of 0.73 J/m² where at most 0.45 was allowed, and 73% of signs right where 80% were needed", "least_change_taken_as_resolved": "0.8 J/m²"}}, "failed": {"a work of adhesion's change between two substrates": "an error in a change of 0.68 J/m², against a bar of 0.45 and 0.60 for predicting no change"}}, "warnings": ["This face's ending names its highest atoms, or an ionic crystal's highest cation, which needn't make up its whole outer plane."], "work_of_adhesion_J_per_m2": 0.98, "work_to_part_J_per_m2": 0.98, "work_to_part_before_sides_relax_J_per_m2": 1.1, "work_to_part_by_PET_MAD_J_per_m2": 0.4, "given_back_as_sides_relax_J_per_m2": {"film": 0.02, "ceramic": 0.1}, "contact_angle_degrees": 102, "metal_surface_energy_J_per_m2": 1.22, "ceramic_surface_energy_mean_of_both_faces_J_per_m2": 1.52, "first_layer_above_highest_ceramic_atom_angstrom": 2.39, "first_layer_to_nearest_ceramic_atom": {"Au–Sr": {"least_angstrom": 4.68, "mean_angstrom": 4.94, "film_atoms": 14, "film_atoms_near_the_least": 10, "near_means_within_angstrom": 0.35}, "Au–O": {"least_angstrom": 2.32, "mean_angstrom": 2.99, "film_atoms": 14, "film_atoms_near_the_least": 4, "near_means_within_angstrom": 0.35}, "Au–Hf": {"least_angstrom": 2.94, "mean_angstrom": 3.24, "film_atoms": 14, "film_atoms_near_the_least": 8, "near_means_within_angstrom": 0.35}}, "in_the_top_angstrom_of_a_cell_of_the_bare_face": "4 O and 2 Hf", "area_angstrom2": 99.8, "film_principal_strains": [0.0314, -0.0507], "angle_as_laid_between_film_shortest_in_plane_bond_and_face_shortest_repeat_degrees": 0.0, "k_mesh": [5, 2, 1], "electron_barrier_with_HSE06_edges_eV": 3.33, "ceramic_HSE06_gap_on_its_mesh_eV": 5.88, "barrier_range_over_the_middle_atoms_eV": 0.47, "barrier_definition": "The bulk's HSE06 conduction edge, lined up on the electrostatic potential at the slab's middle atoms, less the slab's r²SCAN+rVV10 Fermi level. The range is the span of those atoms' line-ups. That span is between single sites of a thin, relaxed slab, and isn't the mean's error. In 173 test designs the innermost atoms alone moved the mean by at most about 0.25 eV.", "bulk_HSE06_and_r2SCAN_edges_seconds_on_16_CPUs": 79, "crystals": ["SrHfO₃ is indexed in Pnma, with a = 5.781 Å, b = 8.139 Å, c = 5.754 Å, as DFT relaxed it. It started from the Materials Project's entry mp-3378, which PET-MAD relaxed first."], "structure_relaxed_by_PET_MAD": {"cell_angstrom": [[5.754, 0.0, 0.0], [0.0, 17.343, 0.0], [0.0, 0.0, 27.232]], "elements": ["Sr", "Sr", "Sr", "Sr", "Sr", "Sr", "O", "O", "O", "O", "O", "O", "O", "O", "O", "O", "O", "O", "Hf", "Hf", "Hf", "Hf", "Hf", "Hf", "O", "O", "O", "O", "O", "O", "Sr", "Sr", "Sr", "Sr", "Sr", "Sr", "O", "O", "O", "O", "O", "O", "O", "O", "O", "O", "O", "O", "Hf", "Hf", "Hf", "Hf", "Hf", "Hf", "O", "O", "O", "O", "O", "O", "Au", "Au", "Au", "Au", "Au", "Au", "Au", "Au", "Au", "Au", "Au", "Au", "Au", "Au", "Au", "Au", "Au", "Au", "Au", "Au", "Au", "Au", "Au", "Au", "Au", "Au", "Au", "Au", "Au", "Au", "Au", "Au", "Au", "Au", "Au", "Au", "Au", "Au", "Au", "Au", "Au", "Au", "Au", "Au", "Au", "Au", "Au", "Au", "Au", "Au", "Au", "Au", "Au", "Au", "Au", "Au"], "positions_angstrom": [[5.654, 5.559, 5.641], [5.654, 11.34, 5.641], [5.654, 17.121, 5.641], [2.976, 2.668, 5.642], [2.976, 8.449, 5.642], [2.976, 14.23, 5.642], [5.371, 3.041, 5.5], [5.371, 8.822, 5.5], [5.371, 14.603, 5.5], [3.26, 0.15, 5.5], [3.26, 5.931, 5.5], [3.26, 11.712, 5.5], [1.665, 4.096, 7.228], [1.665, 9.878, 7.228], [1.665, 15.659, 7.228], [1.212, 1.206, 7.228], [1.212, 6.987, 7.228], [1.212, 12.768, 7.228], [2.87, 17.318, 7.483], [2.87, 5.756, 7.483], [2.87, 11.537, 7.483], [0.007, 2.865, 7.483], [0.007, 8.646, 7.483], [0.007, 14.427, 7.483], [4.503, 4.524, 7.822], [4.503, 10.305, 7.822], [4.503, 16.086, 7.822], [4.128, 1.633, 7.822], [4.128, 7.414, 7.822], [4.128, 13.195, 7.822], [2.899, 2.993, 9.683], [2.908, 8.735, 9.684], [2.908, 14.52, 9.696], [5.714, 0.079, 9.672], [5.741, 5.846, 9.688], [5.746, 11.599, 9.699], [2.525, 5.732, 9.558], [2.529, 11.477, 9.565], [2.491, 17.23, 9.588], [0.36, 2.855, 9.559], [0.372, 8.694, 9.567], [0.372, 14.54, 9.576], [4.249, 1.497, 11.239], [4.3, 7.263, 11.237], [4.31, 13.046, 11.241], [4.36, 4.38, 11.239], [4.338, 10.148, 11.262], [4.358, 15.949, 11.29], [0.017, 2.907, 11.533], [0.021, 8.685, 11.538], [0.02, 14.468, 11.543], [2.856, 0.029, 11.548], [2.863, 5.799, 11.533], [2.864, 11.584, 11.536], [1.337, 1.36, 11.683], [1.417, 7.207, 11.649], [1.428, 13.004, 11.579], [1.504, 4.277, 11.696], [1.45, 10.128, 11.798], [1.519, 15.832, 11.952], [4.96, 3.347, 14.449], [7.851, 3.347, 14.444], [6.595, 5.819, 14.474], [5.32, 8.27, 14.485], [9.483, 5.801, 14.456], [8.215, 8.251, 14.466], [6.956, 10.728, 14.407], [5.699, 13.213, 14.434], [9.837, 10.729, 14.417], [8.598, 13.181, 14.424], [7.359, 15.692, 14.34], [6.21, 0.894, 14.438], [10.233, 15.687, 14.426], [9.104, 0.856, 14.462], [4.796, 1.669, 16.936], [7.669, 1.681, 16.908], [6.434, 4.157, 16.92], [5.196, 6.629, 16.947], [9.308, 4.146, 16.934], [8.074, 6.635, 16.933], [6.838, 9.12, 16.915], [5.604, 11.586, 16.896], [9.709, 9.117, 16.937], [8.468, 11.596, 16.903], [7.242, 14.087, 16.861], [6.017, 16.543, 16.849], [10.118, 14.063, 16.917], [8.875, 16.532, 16.882], [4.642, 0.034, 19.365], [7.519, 0.034, 19.365], [6.286, 2.512, 19.365], [5.053, 4.99, 19.365], [9.163, 2.512, 19.365], [7.93, 4.99, 19.365], [6.697, 7.467, 19.365], [5.464, 9.945, 19.365], [9.574, 7.467, 19.365], [8.341, 9.945, 19.365], [7.108, 12.422, 19.365], [5.875, 14.9, 19.365], [9.984, 12.422, 19.365], [8.752, 14.9, 19.365], [4.916, 3.338, 21.732], [7.793, 3.338, 21.732], [6.56, 5.815, 21.732], [5.327, 8.293, 21.732], [9.437, 5.815, 21.732], [8.204, 8.293, 21.732], [6.971, 10.77, 21.732], [5.738, 13.248, 21.732], [9.848, 10.77, 21.732], [8.615, 13.248, 21.732], [7.382, 15.726, 21.732], [6.149, 0.86, 21.732], [10.258, 15.726, 21.732], [9.026, 0.86, 21.732]]}, "structure_relaxed_by_DFT": {"cell_angstrom": [[5.754, 0.0, 0.0], [0.0, 17.343, 0.0], [0.0, 0.0, 27.232]], "elements": ["Sr", "Sr", "Sr", "Sr", "Sr", "Sr", "O", "O", "O", "O", "O", "O", "O", "O", "O", "O", "O", "O", "Hf", "Hf", "Hf", "Hf", "Hf", "Hf", "O", "O", "O", "O", "O", "O", "Sr", "Sr", "Sr", "Sr", "Sr", "Sr", "O", "O", "O", "O", "O", "O", "O", "O", "O", "O", "O", "O", "Hf", "Hf", "Hf", "Hf", "Hf", "Hf", "O", "O", "O", "O", "O", "O", "Au", "Au", "Au", "Au", "Au", "Au", "Au", "Au", "Au", "Au", "Au", "Au", "Au", "Au", "Au", "Au", "Au", "Au", "Au", "Au", "Au", "Au", "Au", "Au", "Au", "Au", "Au", "Au", "Au", "Au", "Au", "Au", "Au", "Au", "Au", "Au", "Au", "Au", "Au", "Au", "Au", "Au", "Au", "Au", "Au", "Au", "Au", "Au", "Au", "Au", "Au", "Au", "Au", "Au", "Au", "Au"], "positions_angstrom": [[5.654, 5.559, 5.641], [5.654, 11.34, 5.641], [5.654, 17.121, 5.641], [2.976, 2.668, 5.642], [2.976, 8.449, 5.642], [2.976, 14.23, 5.642], [5.371, 3.041, 5.5], [5.371, 8.822, 5.5], [5.371, 14.603, 5.5], [3.26, 0.15, 5.5], [3.26, 5.931, 5.5], [3.26, 11.712, 5.5], [1.665, 4.096, 7.228], [1.665, 9.878, 7.228], [1.665, 15.659, 7.228], [1.212, 1.206, 7.228], [1.212, 6.987, 7.228], [1.212, 12.768, 7.228], [2.87, 17.318, 7.483], [2.87, 5.756, 7.483], [2.87, 11.537, 7.483], [0.007, 2.865, 7.483], [0.007, 8.646, 7.483], [0.007, 14.427, 7.483], [4.503, 4.524, 7.822], [4.503, 10.305, 7.822], [4.503, 16.086, 7.822], [4.128, 1.633, 7.822], [4.128, 7.414, 7.822], [4.128, 13.195, 7.822], [2.919, 3.029, 9.617], [2.909, 8.767, 9.641], [2.905, 14.545, 9.661], [5.696, 0.094, 9.642], [5.725, 5.903, 9.625], [5.73, 11.623, 9.66], [2.488, 5.703, 9.562], [2.5, 11.473, 9.566], [2.464, 17.265, 9.596], [0.406, 2.817, 9.572], [0.386, 8.678, 9.572], [0.378, 14.528, 9.576], [4.2, 1.541, 11.218], [4.262, 7.284, 11.201], [4.276, 13.066, 11.211], [4.415, 4.418, 11.192], [4.348, 10.163, 11.25], [4.365, 15.98, 11.295], [0.006, 2.918, 11.516], [0.004, 8.68, 11.53], [0.01, 14.468, 11.527], [2.853, 0.043, 11.54], [2.873, 5.797, 11.519], [2.863, 11.593, 11.52], [1.234, 1.272, 11.825], [1.369, 7.149, 11.689], [1.382, 12.967, 11.634], [1.598, 4.178, 11.779], [1.465, 10.098, 11.82], [1.55, 15.794, 11.909], [5.016, 3.372, 14.368], [7.927, 3.395, 14.227], [6.625, 5.842, 14.295], [5.333, 8.274, 14.408], [9.529, 5.82, 14.358], [8.245, 8.249, 14.289], [6.974, 10.718, 14.25], [5.73, 13.208, 14.326], [9.855, 10.724, 14.28], [8.639, 13.185, 14.291], [7.409, 15.7, 14.226], [6.326, 0.934, 14.207], [10.269, 15.687, 14.263], [9.224, 0.895, 14.366], [4.844, 1.681, 16.756], [7.694, 1.695, 16.694], [6.466, 4.167, 16.724], [5.21, 6.625, 16.776], [9.316, 4.143, 16.755], [8.076, 6.636, 16.744], [6.852, 9.118, 16.728], [5.609, 11.58, 16.718], [9.703, 9.12, 16.766], [8.462, 11.596, 16.715], [7.253, 14.096, 16.688], [6.035, 16.567, 16.641], [10.13, 14.071, 16.742], [8.892, 16.538, 16.7], [4.62, 0.026, 19.107], [7.497, 0.026, 19.107], [6.264, 2.504, 19.107], [5.031, 4.982, 19.107], [9.141, 2.504, 19.107], [7.908, 4.982, 19.107], [6.675, 7.459, 19.107], [5.442, 9.937, 19.107], [9.552, 7.459, 19.107], [8.319, 9.937, 19.107], [7.086, 12.414, 19.107], [5.853, 14.892, 19.107], [9.963, 12.414, 19.107], [8.73, 14.892, 19.107], [4.894, 3.33, 21.474], [7.771, 3.33, 21.474], [6.538, 5.807, 21.474], [5.305, 8.285, 21.474], [9.415, 5.807, 21.474], [8.182, 8.285, 21.474], [6.949, 10.763, 21.474], [5.716, 13.24, 21.474], [9.826, 10.763, 21.474], [8.593, 13.24, 21.474], [7.36, 15.718, 21.474], [6.127, 0.852, 21.474], [10.237, 15.718, 21.474], [9.004, 0.852, 21.474]]}, "run_times": ["search of a film's placings with PET-MAD (116 atoms): 106 s on 16 vCPUs (AMD EPYC).", "r²SCAN+rVV10 relaxation of a slab, 5 runs (56 to 116 atoms): 92 to 748 s each on 16 vCPUs (AMD EPYC, Intel Xeon).", "r²SCAN+rVV10 levels of a slab (116 atoms): 138 s on 16 vCPUs (AMD EPYC)."]}